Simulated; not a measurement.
{"property": "capture of carriers at a defect's level", "host": "β-Si₃N₄", "formula": "Si3N4", "space_group": "P6_3/m", "defect": "Hf on a site of Si next to Mg on a site of Si", "symbol": "Hf_Si–Mg_Si", "level": "(+1/0)", "method": "Every value is calculated by DFT, and not measured, in our plane-wave PAW DFT code. Each is under its method's name: the screened hybrid HSE06; DD-r²SCAN, which is r²SCAN with a share of 1/ε∞ = 0.248 of unscreened exact exchange; the middle-range hybrid HISS; or plain r²SCAN, whose gap is too narrow. The cell has 168 sites, on r²SCAN's lattice, with one mean-value k-point and smooth cutoffs centred on 480 eV (HSE06 and HISS) and 510 eV (DD-r²SCAN and r²SCAN). Each charge's start came from a search of many sites, shapes and spins in r²SCAN and HSE06, on an earlier build. HSE06 relaxed those starts. To find two states that a downhill path joins, one charge's structure is then given the other charge and relaxed. Each method relaxed both states at those spins, and followed each along the line through the minima, with closed shells kept unpolarised. Lower electronic states were searched for at both minima's structures, and not at the other points. The points take a looser SCF tolerance than the default, which moved a test's energy by under 0.2 meV. Where the carrier leaves its orbital on the defect, the difference of the two curves is extended as a straight line. Levels have Kumagai and Oba's correction (Phys. Rev. B 89, 195205), and count from that method's own band edges. The ions beyond the cell are added, as a second vibration that a point charge displaces, to the relaxation energies, Huang–Rhys factors, light, barriers and cross-sections. Cross-sections follow Alkauskas, Yan and Van de Walle (Phys. Rev. B 90, 075202), on each method's anharmonic curves. All take HSE06's electron–phonon coupling with the bands within 26 meV of the edge, uncorrected for the cell's charge, and a point charge's Sommerfeld factor at HSE06's harmonic mean mass. That analysis is by our own code. There is no spin–orbit coupling, dispersion term, vibrational entropy or narrowing of the gap by vibrations.", "lab_check": {"result": "This kind missed most of the marks that were set before it was compared with measurements. Only its levels passed. The figures are HSE06's, mostly for Si, Ge and GaN, and no gate oxide or silicon nitride was checked.", "levels": "Passed in HSE06 and DD-r²SCAN, and missed in the other two. 55 of 57 were found, and missed by 0.13 eV on average (10% of the gap), and by up to 0.67. DD-r²SCAN's missed by 0.13, HISS's by 0.18 and r²SCAN's by 0.28. Differences within a host missed by 0.14 eV, which is 90% of their mean size, though those over 0.2 eV had the right sign in 93% of pairs. The only three in oxides (Ga₂O₃ and ZnO) were all about 0.4 eV too shallow (34 to 71% of their depth). HSE06's gaps of GaN and AlN are 8% too narrow, and the other hybrids' 5 to 16% too wide. Oxides' gaps may be further off.", "relaxation_energies": "Missed. 20 were too large by 0.17 eV on average (53% of the measured mean), as an offset and not a factor, and the other hybrids' were larger still. In GaN about 0.07 eV of that comes from how the measured ones are defined. Changes within a host were good to 28%, and those over 0.1 eV had the right sign in 96% of pairs. Ten phonon energies were 37% too low, largely as they leave out the ions beyond the cell.", "light": "Missed. All 16 energies were too low, by 0.45 eV on average (17%; DD-r²SCAN's missed by 12% and HISS's by 11%) and by up to 1.3 in ZnO, though changes over 0.2 eV within a host all had the right sign. Ten widths in GaN were within 11% on average, but their order was unreliable.", "cross_sections": "Missed badly. 30 of 44 got a value. The 16 that release under three times their relaxation energy were off by a median factor of 10, and by up to 10⁵. The other 14 were off by a median factor of about 6,000, and by up to 10¹⁰ or more, nearly all too low, as were all 7 at attractive centres.", "barriers": "Missed. The cross-sections' own had a value for only 11, which missed by 0.02 eV on average, or as much as their size. Of the 16 classical barriers on the curves, 8 were under 0.1 eV, and the rest were 0.12 to 2.3 eV. So a high barrier or a small cross-section here doesn't show that the real capture is slow."}, "known_error": "A random sample, of 69 levels of 25 defects, was repeated in HSE06 in a cell about twice as large, at one k-point. In gaps over 2 eV the levels moved by 0.3% of the gap on average, the relaxation energies by 1.5% of their mean and the barriers by 5% of theirs. In narrower gaps those were 1.3%, 7% and 27%, the last mostly in a few cases. Cross-sections typically moved under twofold, but at worst by over 10⁵ (in Ge). By the later, fuller set of those repeats, about one in nine distances between the minima, and one in seven Huang–Rhys factors, moved by 10% or more. Searching 26 crossings in all coordinates changed their barriers by about 20% of their mean, and lowered 5 by over 0.1 eV. In a small cell, VASP's HSE06 repeated 172 sums of the two relaxation energies to 0.3% of their mean in the wider gaps, and to 0.5% in the narrower. In one more it ended in another electronic state, and was 55% higher. A barrier that rests on an extended curve is rough. Searching 61 defects again, with three times the random moves, found a lower state at 7 of their 183 stable charges (4%).", "definitions": "Q is the mass-weighted distance along the straight line from the higher charge's minimum (x = 0) to the lower's (x = 1). A charge's relaxation energy is its energy at the other's structure above its own minimum. Its phonon energy is from the cell's curvature along Q about that minimum, and its Huang–Rhys factor counts the phonons in its relaxation. A barrier on the curves is the least classical energy at which the two states meet, with the carrier at its band's edge. Tunnelling or a crossing off the line can make a real activation energy far lower, and a repulsive centre's field adds to it. Marcus's is (released − λ)²/4λ, for the mean relaxation energy λ, where the two are within twofold. A capture is inverted if it releases more than the final charge's relaxation energy. Light's energies are vertical ones, between the level and that band's edge. They're given where they lie in the gap and both charges keep the carrier on the defect, and don't show that it glows. A width is at half height, for a Gaussian. It takes one vibration along the line for all those in the cell, and so is narrower than they would give wherever soft and stiff ones both take part. A cross-section is for direct capture by many phonons alone, into one final structure, and is the coefficient over √(3kT/m), with the density-of-states mass. It leaves out capture through excited or hydrogen-like states, other vibrations, Auger capture and light, so a real one can be far larger. The carrier is taken to be in its band, though many oxides trap holes by themselves. A host's atom between the sites, with an empty site beside it, has sometimes just swung aside by about 1 Å, with its bonds whole. A small v is a vacancy.", "notes_with_values_in_HSE06_unless_they_name_another_method": ["Some of these results are doubtful; see the notes after them."], "band_gap_eV": {"HSE06": 5.77, "DD-r²SCAN": 6.95, "HISS": 6.62, "r²SCAN": 4.99}, "level_above_valence_band_eV": {"HSE06": 0.21, "DD-r²SCAN": 0.78, "HISS": 0.66, "r²SCAN": -0.1}, "distance_between_the_minima_u½Å": {"HSE06": 1.2, "DD-r²SCAN": 1.25, "HISS": 1.27, "r²SCAN": 0.42}, "longest_move_of_an_atom_Å": {"HSE06": 0.13, "DD-r²SCAN": 0.14, "HISS": 0.14, "r²SCAN": 0.04}, "part_of_each_relaxation_energy_from_ions_beyond_the_cell_eV": 0.21, "states": [{"charge": 1, "net_spin_μB": 1, "structure_in_HSE06": "One Hf lies on a 4-fold site of Si, with 5 N at 1.87 to 2.83 Å. One Mg lies on a 4-fold site of Si, with 4 N at 1.91 to 2.08 Å. Those two atoms are 3.01 Å apart. Of the host's other atoms, these have drawn together: N–N from 2.91 to 1.55 Å.", "relaxation_is_a_rough_one_from_an_extended_curve_in": "HSE06, DD-r²SCAN and HISS", "relaxation_energy_eV": {"HSE06": 0.64, "DD-r²SCAN": 0.8, "HISS": 0.92, "r²SCAN": 0.25}, "phonon_energy_meV": {"HSE06": 52, "DD-r²SCAN": 58, "HISS": 61, "r²SCAN": 46}, "Huang_Rhys_factor": {"HSE06": 10.0, "DD-r²SCAN": 12.0, "HISS": 13.0, "r²SCAN": 2.6}}, {"charge": 0, "net_spin_μB": 0, "structure_in_HSE06": "One Hf lies on a 4-fold site of Si, with 5 N at 1.87 to 2.86 Å. One Mg lies on a 4-fold site of Si, with 4 N at 1.92 to 2.15 Å. Those two atoms are 2.99 Å apart. Of the host's other atoms, these have drawn together: N–N from 2.91 to 1.55 Å.", "relaxation_energy_eV": {"HSE06": 0.86, "DD-r²SCAN": 0.98, "HISS": 1.04, "r²SCAN": 0.28}, "phonon_energy_meV": {"HSE06": 64, "DD-r²SCAN": 67, "HISS": 68, "r²SCAN": 61}, "Huang_Rhys_factor": {"HSE06": 12.0, "DD-r²SCAN": 13.0, "HISS": 14.0, "r²SCAN": 2.9}}], "electron_capture": {"reaction": "Hf_Si–Mg_Si(+1) + e⁻ → Hf_Si–Mg_Si(0)", "centre": "attractive", "energy_released_eV": {"HSE06": 5.56, "DD-r²SCAN": 6.17, "HISS": 5.96, "r²SCAN": 5.09}, "barrier_rests_on_an_extended_curve_in": "r²SCAN", "barrier_on_the_curves_eV": {"HSE06": "over 2.5", "DD-r²SCAN": "over 2.5", "HISS": "over 2.5", "r²SCAN": "over 2.5"}, "Marcus's_barrier_eV": {"HSE06": "over 2.5", "DD-r²SCAN": "over 2.5", "HISS": "over 2.5", "r²SCAN": "over 2.5"}, "emitted_light_eV": {"HSE06": 4.7, "DD-r²SCAN": 5.2, "HISS": 4.93, "r²SCAN": 4.8}, "its_width_at_0_K_eV": {"HSE06": 0.63, "DD-r²SCAN": 0.66, "HISS": 0.67, "r²SCAN": 0.43}, "doubts_on_the_cross_section": "In HSE06 the capture releases over three times its relaxation energy, where one vibration gives far too little, and other routes usually take over. The coupling along the line is very weak, as it is where symmetry forbids it, so other vibrations, or a band just past the edge, may carry the capture. An attractive centre often captures much faster through its hydrogen-like states.", "direct_multiphonon_cross_section_at_300_K_cm²": {"HSE06": "under 1e-24", "DD-r²SCAN": "under 1e-24", "HISS": "under 1e-24", "r²SCAN": "under 1e-24"}, "in_HSE06": {"coupling_eV_per_u½Å": 0.0031, "coupling_taken_at": "Hf_Si–Mg_Si(+1)", "Sommerfeld_factor_at_300_K": 14.0}}, "hole_capture": {"reaction": "Hf_Si–Mg_Si(0) + h⁺ → Hf_Si–Mg_Si(+1)", "centre": "neutral", "energy_released_eV": {"HSE06": 0.21, "DD-r²SCAN": 0.78, "HISS": 0.66, "r²SCAN": -0.1}, "barrier_rests_on_an_extended_curve_in": "HSE06, DD-r²SCAN and HISS", "barrier_on_the_curves_eV": {"HSE06": 0.08, "DD-r²SCAN": 0.0, "HISS": 0.02}, "Marcus's_barrier_eV": {"HSE06": 0.1, "DD-r²SCAN": 0.0, "HISS": 0.03, "r²SCAN": 0.12}, "absorbed_light_that_frees_the_carrier_eV": {"HSE06": 1.06, "DD-r²SCAN": 1.76, "HISS": 1.7, "r²SCAN": 0.19}, "doubts_on_the_cross_section": "A value over 4.2e-14 cm² passes what s-wave scattering allows at 300 K, so it only shows that the capture is very fast.", "direct_multiphonon_cross_section_at_300_K_cm²": {"HSE06": 9.2e-15, "DD-r²SCAN": 1.1e-13, "HISS": 5.7e-14}, "its_range_among_the_hybrids_in_decades": 1.1, "in_HSE06": {"coupling_eV_per_u½Å": 0.17, "coupling_taken_at": "Hf_Si–Mg_Si(+1)", "Sommerfeld_factor_at_300_K": 1.0, "coefficient_at_300_K_cm³_per_s": 1.1e-07, "cross_section_cm²": {"150 K": 1.1e-14, "450 K": 9.5e-15}, "its_activation_energy_near_300_K_eV": 0.0}}, "agreement_between_methods": {"the_level_lies": {"in the gap's lower half": "HSE06, DD-r²SCAN and HISS", "outside the gap": "r²SCAN"}, "the_lower_barrier_on_the_curves_is": {"the hole's": "HSE06, DD-r²SCAN, HISS and r²SCAN"}, "the_electron's_capture_is": {"inverted": "HSE06, DD-r²SCAN, HISS and r²SCAN"}, "the_hole's_capture_is": {"not inverted": "HSE06, DD-r²SCAN, HISS and r²SCAN"}, "range_of_λ_among_the_hybrids_as_percent_of_its_mean": 26}, "atoms_in_HSE06": {"orbital_that_takes_the_carrier": "By Löwdin's projections at x = 0.5 and one k-point, which can make like atoms differ, it has 52% on N5 (mostly p) and 6% on N2 (mostly p), and 10% on the half of the atoms that is furthest from the defect.", "bonds_and_near_distances_that_change_most_Å_from_+1_to_0": ["N5–Mg1 2.052 → 1.940", "Si2–N5 1.749 → 1.667", "Si1–N5 1.744 → 1.666", "N6–Mg1 2.085 → 2.146", "N9–Si1 1.727 → 1.758", "N8–Hf1 2.832 → 2.861"], "columns": "atom | place at x = 0, in Å from the defect's middle | move to x = 1, in Å | moments at x = 0 and 1, in μB | Bader charges likewise", "nearest_atoms": ["Hf1 | -0.02 0.00 -1.50 | 0.00 -0.01 0.00 | 0.00 0.00 | 2.39 2.38", "Mg1 | 0.02 0.00 1.50 | -0.13 0.01 -0.02 | 0.02 0.00 | 1.70 1.70", "N1 | -0.23 1.13 -0.03 | 0.07 0.03 -0.03 | 0.02 0.00 | -2.00 -2.02", "N2 | -0.21 1.04 3.08 | 0.08 0.01 0.01 | 0.02 0.00 | -2.37 -2.38", "N3 | -0.21 1.09 -3.16 | 0.01 0.00 0.00 | 0.00 0.00 | -2.21 -2.22", "N4 | -1.66 -1.16 -1.48 | -0.01 0.01 0.02 | 0.00 0.00 | -2.22 -2.22", "N5 | -1.64 -1.20 1.43 | 0.01 0.01 -0.01 | 0.64 0.00 | -1.79 -2.38", "N6 | 1.50 -1.27 0.77 | -0.02 0.02 0.01 | 0.00 0.00 | -1.59 -1.58", "N7 | 1.54 -1.31 -0.78 | 0.00 0.00 0.00 | 0.00 0.00 | -1.56 -1.57", "N8 | 2.52 1.27 -1.48 | 0.02 0.01 0.00 | 0.00 0.00 | -2.38 -2.38", "Si1 | -2.40 -1.58 2.96 | 0.04 0.01 -0.08 | 0.04 0.00 | 3.19 3.19", "Si2 | -2.45 -1.63 -0.06 | 0.04 0.02 0.07 | 0.04 0.00 | 3.20 3.20", "N9 | -1.55 -1.07 4.37 | 0.00 0.01 -0.02 | 0.00 0.00 | -2.39 -2.39"]}, "curves_in_HSE06": {"columns": "x | Q in u½Å | the cell's energy in eV above its own minimum, of Hf_Si–Mg_Si(+1) | of Hf_Si–Mg_Si(0). Brackets mark a point that the curve leaves out, as one charge's electrons are changing their state there or before it, and a dash one that wasn't obtained.", "points": ["-2.30 | -2.76 | 2.592 | 6.129", "-1.68 | -2.02 | 1.395 | 4.197", "-1.10 | -1.33 | 0.602 | 2.678", "-0.57 | -0.69 | 0.160 | 1.550", "0.00 | 0.00 | 0.000 | 0.651", "0.25 | 0.30 | 0.028 | 0.373", "0.50 | 0.60 | 0.100 | 0.168", "0.75 | 0.90 | (0.191) | 0.043", "1.00 | 1.20 | (0.275) | 0.000", "1.45 | 1.75 | (0.500) | 0.149", "1.91 | 2.29 | (0.979) | 0.613", "2.35 | 2.83 | (1.780) | 1.414", "2.81 | 3.38 | (2.974) | 2.615"]}, "host_crystal": {"primitive_cell_Å": ["0.0000 0.0000 -2.9061", "3.8027 -6.5865 0.0000", "-7.6055 0.0000 0.0000"], "supercell_matrix": [[0, 2, 1], [0, 1, -1], [-4, -1, 0]], "nearest_image_Å": 13.2, "means_over_directions_in_r²SCAN": {"optical_permittivity": 4.02, "static_permittivity": 7.75, "mean_longitudinal_optical_phonon_meV": 130}, "masses_of_one_band_and_valley_in_HSE06": {"electron": {"density_of_states": 0.71, "harmonic_mean": 0.47}, "hole": {"density_of_states": 1.0, "harmonic_mean": 0.96}}}, "notes_on_the_results": {"notes_with_values_in_HSE06_unless_they_name_another_method": ["This Hf_Si–Mg_Si(0) lies 0.08 eV above the lowest that was found at that charge, and so is metastable. The level between the two charges' lowest states is at 0.12 eV from the valence band's edge.", "In r²SCAN the level lies outside the gap, so one of the two charges would give up its carrier to a band.", "In r²SCAN part of the carrier's orbital lies far from the defect's middle, so its values may depend on the cell's size."]}, "run_times": ["HSE06 relaxation and search for lower electronic states in our DFT code, 3 runs (168 atoms): 23 to 30 s each on one H100.", "HSE06 in our DFT code: both charges' relaxations, the points of both curves, and the searches for lower electronic states (168 atoms): 139 s on one H100.", "HSE06 relaxation of the perfect supercell, and band edges in the primitive cell, in our DFT code (168 atoms): 27 s on one H200.", "HSE06 electron–phonon couplings with the band edges in our DFT code (168 atoms): 103 s on one H100.", "DD-r²SCAN in our DFT code: both charges' relaxations, the points of both curves, and the searches for lower electronic states (168 atoms): 168 s on one H100.", "DD-r²SCAN relaxation of the perfect supercell, and band edges in the primitive cell, in our DFT code (168 atoms): 17 s on one H200.", "HISS in our DFT code: both charges' relaxations, the points of both curves, and the searches for lower electronic states (168 atoms): 264 s on one H100.", "HISS relaxation of the perfect supercell, and band edges in the primitive cell, in our DFT code (168 atoms): 37 s on one H200.", "r²SCAN in our DFT code: both charges' relaxations, the points of both curves, and the searches for lower electronic states (168 atoms): 641 s on 32 vCPUs (AMD EPYC 9755).", "r²SCAN relaxation of the perfect supercell, and band edges in the primitive cell, in our DFT code (168 atoms): 12 s on 32 vCPUs (AMD EPYC)."]}